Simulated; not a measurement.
{"formula": "ScPd9Ga2", "space_group": "P4/mmm", "property": "plasma frequency and Fermi velocity", "method": {"name": "r²SCAN", "program": "The DFT code and BoltzTraP2 26.3.1", "known_error": "In our tests on 28 metals, its plasma frequencies missed the measured ones by 13% in the median and were mostly too high, most of all in the magnets Fe and FeSn, at 1.7 and 2.6 times the measured."}, "notes": ["BoltzTraP2 interpolated the bands from 702 irreducible k-points. The sums over the Fermi surface are at 300 K, without spin–orbit coupling. The plasma frequency is Drude's, unscreened. All electrons are taken to have one mean free path λ, which isn't calculated. Correlations that make electrons heavier are left out."], "structure": {"cell": {"a": 3.937, "c": 11.619}, "sites": [["Sc", "1a", 0, 0, 0], ["Pd", "1c", 0.5, 0.5, 0], ["Pd", "2e", 0, 0.5, 0.5], ["Pd", "2h", 0.5, 0.5, 0.3355], ["Pd", "4i", 0, 0.5, 0.1731], ["Ga", "2g", 0, 0, 0.339]], "relaxed_in": "r²SCAN", "starting_structure": "a calculated one from the Alexandria database"}, "values": {"plasma_frequency_eV": 3.78, "rms_fermi_velocity_1e5_m_per_s": 3.35, "resistivity_times_mean_free_path_1e-16_ohm_m2": 13.3, "lowest_plasma_frequency_eV": 3.13, "highest_plasma_frequency_eV": 4.07, "resistivity_times_mean_free_path_along_best_axis_1e-16_ohm_m2": 12.0, "resistivity_times_mean_free_path_along_worst_axis_1e-16_ohm_m2": 17.2}, "ground_state": {"method": "r²SCAN", "program": "dft", "energy_above_hull_meV_per_atom": 33, "magnetic_order": "none"}, "notes_on_the_results": {"notes": ["The plasma frequency is 4.07 eV in the ab plane and 3.13 along c, with a root mean square of 3.78. On their own k-mesh, these sums have 0.73 states per eV and atom at the Fermi level.", "The resistivity times λ is 12.0 × 10⁻¹⁶ Ω m² in the ab plane and 17.2 along c, with a harmonic mean of 13.3."]}, "run_times": {"this_property": ["r²SCAN single point with band energies (12 atoms, 256 k-points, bands at 56 k-points): 22 s on 4 vCPUs (AMD EPYC).", "r²SCAN single point with band energies, 6 runs (12 atoms, 256 k-points): from 13 s (bands at 126 k-points) to 28 s (bands at 320 k-points) on 16 vCPUs (AMD EPYC), summing to 2.0 min.", "BoltzTraP2, band interpolation and Boltzmann transport, 4 runs (12 atoms): from 5 s (9 bands, 300 irreducible k-points) to 8 s (10 bands, 702 irreducible k-points) on 4 vCPUs (Intel Xeon), summing to 25 s.", "Together these used 35 vCPU-minutes."]}}